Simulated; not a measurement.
{"formula": "BiVO4", "space_group": "I4_1/a", "property": "point defect", "of": {"defect": "Sn on Bi's site"}, "method": {"name": "HSE06 supercell at one k-point, with the atoms held where r²SCAN left them after a search in PBEsol, and corrected for its size", "program": "VASP 6.6.1, with our DFT code for the band gap and the permittivities, and pydefect 0.10.1 for the correction", "known_error": "Twenty donors' levels were 0.13 eV from measured ones on average, but the eight deeper than 0.1 eV were 0.3 off and the worst 1.2."}, "notes": ["Charges from +1 to −1 were calculated, in a supercell of 60 atoms whose images lie 10.0 Å apart. There, at one mean-value k-point, away from Γ, VASP relaxed seven defect structures with PBEsol, and then, with r²SCAN, the best at each charge that the defect held. A relaxation stops, often at its first step in the second functional, once it is predicted to gain under 4 meV more in the first or 8 meV in the second, and that gain is counted. One that runs out of steps may have up to 50 meV left. The size correction (after Kumagai and Oba) uses a static permittivity of 67 to 90 by axis.", "Only the nearest neighbours are listed, so longer bonds may be left out.", "In such a compound of Bi and V, HSE06's gap may be too wide as well as too narrow, and the levels' depths err with it.", "The remaining notes are on the crystal's structure and ground state.", "With spin–orbit coupling a gap in r²SCAN is usually too narrow, so it needn't be nearer the real one than the gap without."], "values": {"host_band_gap_eV": 3.29, "stable_charges": [1, -1], "transition_levels": [{"charges": "+1/-1", "above_valence_band_eV": 2.07, "below_conduction_band_eV": 1.22}]}, "structure": {"origin_choice": 2, "cell": {"a": 5.121, "c": 11.621}, "sites": [["Bi", "4a", 0, 0.25, 0.125], ["V", "4b", 0, 0.25, 0.625], ["O", "16f", 0.1391, 0.0011, 0.7037]], "relaxed_in": "r²SCAN", "starting_structure": "a measured one from the Crystallography Open Database"}, "ground_state": {"method": "r²SCAN", "program": "our DFT code", "energy_above_hull_meV_per_atom": 0, "magnetic_order": "none"}, "notes_on_the_results": {"notes": ["VASP then ran HSE06 on three of the defect's structures and on the perfect cell, with the atoms held. Those are the states that were stable in r²SCAN or might become so, and the hybrid hasn't tested any other charge. The valence-band top is the perfect cell's highest level, moved by r²SCAN's step from its k-point to the true top, and the gap of 3.3 eV is HSE06's by our DFT code. These values leave out spin–orbit coupling, which narrows the ground state's gap by 0.14 eV.", "As the Fermi level rises through the gap, the defect's charge goes from +1 to −1. (+1/−1) lies 2.07 eV above the valence-band top and 1.22 eV below the conduction-band bottom. It takes more than one electron at once (negative U), and there the charge 0 lies 0.34 eV higher.", "Counting from the valence-band top, the study from r²SCAN's energies, in the same gap, has (+1/−1) at 2.12 eV.", "At a charge of −1, it has 8 O at 2.46 to 2.53 Å, where Bi had 8 O at 2.43 to 2.47 Å. At a charge of +1, it has 8 O at 2.18 to 2.38 Å, where Bi had 8 O at 2.43 to 2.47 Å.", "The remaining notes are on the crystal's structure and ground state.", "The crystal's relaxation began in space group C2/c with 12 atoms in the primitive cell, and ended within 0.03 Å of the higher symmetry of space group I4_1/a.", "Without spin–orbit coupling, a wide gap in r²SCAN of an oxide of Bi is typically within about 10% of the measured edge of absorption."]}, "run_times": {"this_property": ["Our DFT code, r²SCAN single point (12 atoms, 75 k-points): 6 s on 4 vCPUs (AMD EPYC).", "Our DFT code, HSE06 single point with band energies (12 atoms, 75 k-points, bands at 5 k-points): 73 s on 16 vCPUs (AMD EPYC).", "Our DFT code, r²SCAN single point with band energies (12 atoms, 128 k-points, bands at 4 k-points): 7 s on 4 vCPUs (AMD EPYC).", "Our DFT code, r²SCAN DFPT Γ-point phonons, permittivity and Born charges with their ground state (12 atoms, 128 k-points, further k-points of its own for the field's response): 29 s on 16 vCPUs (AMD EPYC).", "Our DFT code, r²SCAN DFPT Γ-point phonons with their ground state (12 atoms, 432 k-points): 52 s on 16 vCPUs (Intel Xeon).", "pydefect, finite-size charge corrections, 8 runs: 2 to 3 s each on 4 vCPUs, summing to 18 s.", "Its runs, timed or not, include those on the perfect crystal, and the semilocal search for the defect's structures."]}}